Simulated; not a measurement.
{"formula": "Bi10Mo3O24", "space_group": "C2", "property": "point defect", "of": {"defect": "interstitial Mo"}, "method": {"name": "r²SCAN supercell at one k-point, searched from several starting structures in PBEsol, corrected for its size, and set against HSE06's band edges", "program": "VASP 6.6.1, with our DFT code for the band edges and the permittivity, and pydefect 0.10.1 for the correction", "known_error": "This sort of defect wasn't checked systematically, but donors' levels deeper than 0.1 eV were 0.4 eV from measured ones on average, and anion vacancies' 0.6 eV; formation energies were 0.5 eV off for Schottky and Frenkel pairs, nearly all in halides, and a like calculation of neutral oxygen vacancies was 0.8 eV off."}, "notes": ["Charges from +6 to −2 were calculated, in a supercell of 74 atoms whose images lie 10.4 Å apart. There, at one mean-value k-point, away from Γ, VASP relaxed 24 defect structures with PBEsol, and then, with r²SCAN, the best at each charge that the defect held. A relaxation stops, often at its first step in the second functional, once it is predicted to gain under 4 meV more in the first or 8 meV in the second, and that gain is counted. One that runs out of steps may have up to 50 meV left. The size correction (after Kumagai and Oba) uses a static permittivity of 24 to 39 by axis.", "The band edges are HSE06's, by our DFT code, 3.8 eV apart. Aligned by the mean electrostatic potential, HSE06's valence-band top lies 0.49 eV below r²SCAN's, and its conduction-band bottom 0.30 eV above r²SCAN's, whose gap is 3.03 eV with the supercell's settings. These values leave out spin–orbit coupling, which narrows the ground state's gap by 0.12 eV. Unless it is said below, a deep level stays put while those edges move, so its depth changes by that edge's shift.", "Each charge's spin was chosen at a k-point that splits degenerate levels, and in PBEsol unless another came close there, so a higher one may be the true one. Only its likeliest places were calculated, so a lower one may have been missed. Only the nearest neighbours are listed, so longer bonds may be left out.", "The remaining notes are on the crystal's structure and ground state.", "With spin–orbit coupling a gap in r²SCAN is usually too narrow, so it needn't be nearer the real one than the gap without."], "caution": "Some of these results are doubtful; see the notes after them.", "structure": {"cell": {"a": 23.734, "b": 5.658, "c": 8.729, "beta": 95.89}, "sites": [["Bi", "4c", 0.0367, 0.0003, 0.324], ["Bi", "4c", 0.0759, 0.5, 0.5907], ["Bi", "4c", 0.1483, 0.4789, 0.2475], ["Bi", "4c", 0.1929, 0.9182, 0.5458], ["Bi", "4c", 0.2397, 0.4764, 0.8126], ["Mo", "2a", 0, 0.5169, 0], ["Mo", "4c", 0.1265, 0.9575, 0.9251], ["O", "2b", 0, 0.2047, 0.5], ["O", "2b", 0, 0.7186, 0.5], ["O", "4c", 0.0102, 0.3472, 0.8353], ["O", "4c", 0.06, 0.6987, 0.0512], ["O", "4c", 0.0757, 0.892, 0.7666], ["O", "4c", 0.1029, 0.2669, 0.405], ["O", "4c", 0.1086, 0.1364, 0.0813], ["O", "4c", 0.1084, 0.7557, 0.4247], ["O", "4c", 0.171, 0.7153, 0.9892], ["O", "4c", 0.1757, 0.1386, 0.8372], ["O", "4c", 0.1757, 0.5725, 0.6438], ["O", "4c", 0.222, 0.7493, 0.3478], ["O", "4c", 0.2231, 0.2642, 0.313]], "relaxed_in": "r²SCAN", "starting_structure": "a calculated one from the Materials Project"}, "values": {"stable_charges": null, "transition_levels": null, "formation_energy_with_fermi_level_at_valence_band_top_eV": null, "formation_energy_with_fermi_level_in_mid_gap_eV": null}, "ground_state": {"method": "r²SCAN", "program": "our DFT code", "energy_above_hull_meV_per_atom": 0, "magnetic_order": "none"}, "notes_on_the_results": {"notes": ["The defect's levels aren't settled, since at a charge of +6 and +5 the whole cell rearranged. Started from the same rearrangement, the perfect supercell gains nothing that matters in PBEsol, so the rearrangement is the defect's own, and reaches too far for this cell.", "The study goes on without counting those runs of the defect, so none of the numbers below is settled. As the Fermi level rises through the gap, the defect's charge goes from +6 to +4, then +3, then +1, then 0, then −1, then −2. (+6/+4) lies 0.06 eV above the valence-band top and 3.75 eV below the conduction-band bottom. It takes more than one electron at once (negative U), and there the charge +5 lies 0.67 eV higher. (+4/+3) lies 2.36 eV above the valence-band top and 1.45 eV below the conduction-band bottom. (+3/+1) lies 2.79 eV above the valence-band top and 1.03 eV below the conduction-band bottom. It takes more than one electron at once (negative U), and there the charge +2 lies 0.73 eV higher. (+1/0) lies 2.85 eV above the valence-band top and 0.97 eV below the conduction-band bottom. (0/−1) lies 3.19 eV above the valence-band top and 0.62 eV below the conduction-band bottom. (−1/−2) lies 3.44 eV above the valence-band top and 0.38 eV below the conduction-band bottom.", "At a charge of +4, it has 4 O at 1.80 to 2.01 Å, and one Bi atom has moved 1.1 Å away from it. At a charge of +3, with one unpaired electron and 78% of the atoms' spin on one Mo, it has 4 O at 1.81 to 2.06 Å, and one Bi atom has moved 1.2 Å away from it. At a charge of +6, it has 6 O at 1.86 to 2.08 Å, and 2 O atoms have moved 1.1 Å towards it. At a charge of +1, with one unpaired electron and 75% of the atoms' spin on one Mo, it has 6 O at 2.03 to 2.23 Å, and one O atom has moved 0.9 Å towards it. At a charge of 0, it has 6 O at 2.09 to 2.22 Å and 1 Mo at 2.51 Å, and 2 O atoms have moved 1.0 to 1.2 Å towards it.", "Formation energy, not settled: 2.06 eV with the Fermi level in mid-gap (−5.70 eV at the valence-band top and 4.22 eV at the conduction-band bottom), under the conditions of growth that favour the defect most, with a chemical potential, counted from the element at 0 K, of −2.59 eV for Mo, in equilibrium with elemental Bi and solid Bi₂MoO₆ from the Materials Project. Under the conditions that favour it least, it costs 3.47 eV more. Where the energy is below zero, the defect would form until it had moved the Fermi level.", "At a charge of +3 the defect can capture a hole from the valence-band top, which frees 2.36 eV. Its luminescence isn't settled, since its levels aren't, so these numbers are only for information. The atoms then move, by 5.1 amu^½ Å in mass-weighted distance, and give 1.04 eV to phonons, so the emission peaks at 1.33 eV. Of that relaxation, 0.33 eV is the correction for the cell's size, mostly for the ions' polarisation beyond it. The motion and its forces are only those within the cell. By the forces that set off that motion, the phonons' mean energy is 52 meV, and so the Huang–Rhys factor is 20. That makes the band 0.55 eV wide at half its height in the cold, and 0.63 eV at 300 K. The two states' parabolas cross 0.42 eV up, which is the classical barrier to capture without light. Any error in HSE06's gap passes into these energies.", "At a charge of +6, +5, 0 and −2 at least one starting structure didn't settle, or rearranged the whole cell, and is left out. Where Mo has a partly filled d or f shell, its levels are less sure, since r²SCAN misplaces such a shell. The spin isn't settled, since with one unpaired electron the charge of −1 lies only about 0.14 eV higher than with three. That near the valence-band top, and at so high a charge, (+6/+4) may not lie in the gap at all, given the error of the correction for the cell's size. At a charge of +6 the correction for the cell's size is 3.3 eV. It takes the charge as a point, and hasn't been tested here at so high a charge, so what rests on that state is less sure than usual.", "These further numbers aren't settled. States at a charge of +6 and +5 aren't counted, since the whole cell rearranged. If they are counted, then by r²SCAN's own states, at +6, +5, +4, +3, +2, +1, 0, −1 and −2, (+6/+4) lies 1.60 eV below the conduction-band bottom, and the uncounted state at a charge of +5 misses being stable by 0.12 eV. The formation energy in mid-gap is then 1.45 eV, under the conditions of growth that favour the defect most.", "The remaining notes are on the crystal's structure and ground state.", "The ground state's band edges weren't searched for again with spin–orbit coupling, so its gap with that may be too wide.", "Without spin–orbit coupling, a wide gap in r²SCAN of an oxide of Bi is typically within about 10% of the measured edge of absorption."]}, "run_times": {"this_property": ["Our DFT code, r²SCAN single point (37 atoms, 25 k-points): 18 s on 16 vCPUs (AMD EPYC).", "Our DFT code, HSE06 single point with band energies (37 atoms, 15 k-points, bands at 4 k-points): 6.4 min on 16 vCPUs (AMD EPYC).", "Our DFT code, r²SCAN single point with band energies (37 atoms, 36 k-points, bands at 4 k-points): 24 s on 16 vCPUs (AMD EPYC).", "Our DFT code, r²SCAN DFPT Γ-point phonons, permittivity and Born charges with their ground state (37 atoms, 25 k-points, further k-points of its own for the field's response): 4.8 min on 16 vCPUs (AMD EPYC).", "Our DFT code, r²SCAN DFPT Γ-point phonons with their ground state (37 atoms, 80 k-points): 26 min on 16 vCPUs (AMD EPYC).", "pydefect, finite-size charge corrections, 35 runs: 2 to 4 s each on 4 vCPUs (AMD EPYC), summing to 83 s.", "Its runs, timed or not, include those on the perfect crystal, and any on an element, but not those behind its hull of competing phases."]}}